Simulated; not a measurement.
{"formula": "Nb2AlC", "space_group": "P6_3/mmc", "property": "optical response and colour of a metal", "method": {"name": "r²SCAN", "program": "dft", "known_error": "In our tests on 21 metals, its reflectance near 633 nm missed the measured one by 4 percentage points in the median, but by 19 to 28 in copper, TiN and AuAl₂, and in an earlier test by 38 in VN."}, "notes": ["The spectrum is that of independent particles, without local fields or spin–orbit coupling. The free electrons' damping isn't calculated, but taken as 0.1 eV. The transitions between bands are smeared by 0.1 eV, and their lifetimes, which would smooth peaks and dips, are left out.", "A reflectance is a flat surface's at normal incidence, and the colour is that of its mirror reflection in daylight. They and ε are means over polarisations. The film is free-standing and has that mean ε, and the sunlight is AM1.5G. The sphere is far smaller than the wavelength, and a value for a range is a mean over photon energy. The dip is the lowest clear local minimum from 390 to 750 nm, and its place is only rough.", "The lowest plasmon is taken as the first energy at which ε₁ rises through zero with an ε₂ under 2, or under 5 if that zero is sharp. The strongest peak of energy loss can lie far higher. Over 8 eV ε₁ often grazes zero, so the plasmon can be many eV wide, and another zero could have counted. Its energy hasn't been tested against measurement."], "values": {"unscreened_plasma_energy_of_free_electrons_eV": 4.72, "least_unscreened_plasma_energy_over_polarisations_eV": 2.41, "polarisation_of_plasmon_and_onset": "across c", "lowest_plasmon_eV": 19.11, "interband_onset_eV": null, "reflectance_percent": {"450 nm": 45, "550 nm": 42, "633 nm": 49, "650 nm": 49}, "permittivity_at_633_nm": {"ε1": 3.6, "ε2": 17}, "dip_in_reflectance": {"wavelength_nm": 480, "reflectance_percent": 41}, "interband_ε2": {"0.5 eV": 23, "0.75 eV": 21, "1 eV": 20, "1.25 eV": 19, "1.5 eV": 19, "2 eV": 16, "3 eV": 22, "5 eV": 14}, "colour_CIELAB": {"L*": 72, "a*": 6, "b*": -2, "C*": 6}, "sunlight_absorbed_by_an_opaque_piece_percent": 48, "daylight_through_a_10_nm_film_percent": 31, "width_of_hyperbolic_range_eV": 0.0, "absorption_of_a_small_sphere_in_water_um2_per_um3": {"400 to 700 nm": 11, "700 to 1350 nm": 5.8}, "mean_interband_ε2_from_800_to_2500_nm": 20}, "structure": {"cell": {"a": 3.104, "c": 13.956}, "sites": [["Nb", "4f", "1/3", "2/3", 0.5894], ["Al", "2c", "1/3", "2/3", 0.25], ["C", "2a", 0, 0, 0]], "relaxed_in": "r²SCAN", "starting_structure": "a calculated one from the Materials Project"}, "ground_state": {"method": "r²SCAN", "program": "dft", "energy_above_hull_meV_per_atom": 1, "magnetic_order": "none"}, "notes_on_the_results": {"notes": ["The free electrons' plasma energy is 4.72 eV (5.5 across c and 2.4 along c). The plasmon is given for light polarised across c, where the crystal conducts best. That polarisation's ε₁ first rises through zero at 1.44 eV, but with an ε₂ of 18 that is too damped to count as a plasmon. The lowest zero that is sharp, or has little loss, is the plasmon at 19.11 eV.", "Up to 8 eV, the mean ε₂ of the transitions between bands has local peaks of 22 at 3.0 eV and 14 at 5.0 eV. For light polarised across c, the ε₂ of the transitions between bands is already over 1 at 0.3 eV, the lowest energy that is looked at, so no onset is given. A clear window, in which it stays under 1 just above the plasmon, is looked for only where the plasmon lies under 5 eV.", "At 633 nm, depending on the polarisation, it reflects 50% across c and 47% along c, a contrast of 3 points.", "Between 0.5 and 5 eV, a small sphere of it in water absorbs with its most prominent peak at 4.37 eV, where its cross-section for each volume is 38 μm² per μm³ and ε is −0.54 + 8.9i for the polarisation that absorbs most. The sphere's plasmon needs ε₁ near −3.5 and a small ε₂.", "From 0.34 eV to 1.43 eV, ε₁ is negative for one polarisation and positive for another, and that is the widest of several such stretches. But to count as hyperbolic it has to be larger in size than ε₂ in both, and no such range is 0.05 eV wide. Within that stretch it comes nearest at 0.84 eV, where ε is −21 + 27i across c and 16 + 20i along c."]}, "run_times": {"this_property": ["r²SCAN single point with independent-particle optics (8 atoms, 784 k-points, 57 empty bands): 5.2 min on 4 vCPUs (AMD EPYC)."]}}